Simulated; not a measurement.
{"formula": "Na3AcSc2Te6", "space_group": "C2/m", "property": "relaxed structure and formation energy", "method": {"name": "r²SCAN+rVV10", "program": "dft", "known_error": "On compounds with a large volume per atom in our tests, it missed measured formation enthalpies by 0.06 eV per atom and volumes by 1.7% on average."}, "notes": ["A learned potential took the relaxation's first steps, and DFT finished it. No distortion of lower symmetry was looked for, except any that an order of spins or orbitals brings, so the crystal may be unstable against one.", "The values with spin–orbit coupling rest on a further run, with no atom moved. All the others leave it out.", "The hull is built from a list of measured and predicted phases of these elements, in the same method. Most of those were relaxed by a learned potential and then loosely by DFT, which in a few left the potential's cell as it was.", "In our tests the cohesive energies of 22 transition metals missed by 0.4 eV per atom on average, and a compound carries its elements' errors in proportion.", "A label such as Na1 counts that element's sites, in the structure's order.", "The formation energy is relative to bcc Na, hcp Sc (ferromagnetic in r²SCAN+rVV10, unlike the real metal; the moments lower that metal by about 40 meV per Sc atom), fcc Ac and trigonal Te.", "Our list of phases has no other structure of this formula, so none was compared.", "Actinium has no stable isotope, so this crystal is radioactive.", "The gap in r²SCAN+rVV10 is typically 20 to 30% too narrow, by our tests.", "With spin–orbit coupling a gap in r²SCAN+rVV10 is usually too narrow, so it needn't be nearer the real one than the gap without."], "structure": {"cell": {"a": 7.621, "b": 13.226, "c": 7.855, "beta": 109.28}, "sites": [["Na", "2a", 0, 0, 0], ["Na", "4g", 0, 0.343, 0], ["Sc", "4h", 0, 0.1685, 0.5], ["Ac", "2d", 0, 0.5, 0.5], ["Te", "4i", 0.214, 0, 0.7307], ["Te", "8j", 0.2394, 0.1819, 0.268]], "relaxed_in": "r²SCAN+rVV10", "before_relaxation": {"source": "a calculated one from the Alexandria database", "space_group": "C2/m", "cell": {"a": 7.661, "b": 13.305, "c": 7.989, "beta": 109.09}, "sites": [["Na", "2a", 0, 0, 0], ["Na", "4g", 0, 0.3428, 0], ["Sc", "4h", 0, 0.1686, 0.5], ["Ac", "2d", 0, 0.5, 0.5], ["Te", "4i", 0.2126, 0, 0.7274], ["Te", "8j", 0.2405, 0.1819, 0.2715]]}}, "values": {"formation_energy_eV_per_atom": -1.461, "energy_above_hull_meV_per_atom": 29, "cohesive_energy_eV_per_atom": 4.02, "band_gap_eV": 1.34, "gap_is_direct": false, "least_direct_gap_eV": 1.79, "density_g_per_cm3": 5.12, "volume_Å3_per_atom": 31.14, "magnetic_order": "none", "formation_energy_with_spin_orbit_eV_per_atom": -1.453, "band_gap_with_spin_orbit_eV": 1.08, "least_direct_gap_with_spin_orbit_eV": 1.64, "dimensions_of_bonding": 3, "is_polar": false, "nearest_neighbours_Å": {"Sc–Te": 2.96, "Na–Te": 3.07, "Ac–Te": 3.26}, "neighbours": {"Na1": "6 Te (2 at 3.07 and 4 at 3.32 Å) [NaTe₆ octahedron, angles 82 to 98°]", "Na2": "6 Te (2 at 3.12, 2 at 3.24 and 2 at 3.35 Å) [NaTe₆ octahedron, angles 81 to 100°]", "Sc": "6 Te (2 at 2.96, 2 at 2.98 and 2 at 2.99 Å) [ScTe₆ octahedron, angles 84 to 96°]", "Ac": "6 Te (2 at 3.26 and 4 at 3.27 Å) [AcTe₆ octahedron, angles 85 to 95°]", "Te1": "2 Sc at 2.99 Å, 3 Na (1 at 3.07 and 2 at 3.24 Å) and 1 Ac at 3.26 Å", "Te2": "2 Sc at 2.96 and 2.98 Å, 3 Na (1 at 3.12, 1 at 3.32 and 1 at 3.35 Å) and 1 Ac at 3.27 Å"}, "lowest_mixture_of_other_formulas": [{"formula": "NaScTe2", "space_group": "R-3m", "share_of_atoms": 0.667, "formation_energy_eV_per_atom": -1.409, "structure_is_by_analogy": true}, {"formula": "NaAcTe2", "space_group": "R-3m", "share_of_atoms": 0.333, "formation_energy_eV_per_atom": -1.651, "structure_is_by_analogy": true}], "energy_above_that_mixture_meV_per_atom": 29}, "notes_on_the_results": {"notes": ["Through its 6 Te, each Na shares edges with 6 Na, 4 Sc and 2 Ac, and corners with 4 Sc and 2 Ac. Through its 6 Te, Sc shares edges with 6 Na, 3 Sc and 3 Ac, and corners with 6 Na. Through its 6 Te, Ac shares edges with 6 Na and 6 Sc, and corners with 6 Na.", "No moments survive from a start with parallel spins.", "The band gap is indirect, from Γ to the zone-boundary point k = (0, 1, 0). The least direct gap lies at a point near k = (0, 0.73, 0.01). Here k is in the reciprocal axes of the conventional cell."]}, "run_times": {"relaxation_and_ground_state": ["The learned potential PET-MAD, first guess at the structure, which DFT may not use (12 atoms): 9 s on 4 vCPUs (Intel Xeon).", "r²SCAN+rVV10 single point, 2 runs (12 atoms, 3×3×3 k-mesh): 25 s and 91 s (spin-polarised) on 4 vCPUs (Intel Xeon).", "r²SCAN+rVV10 single point (12 atoms, 108 k-points): 23 s on 16 vCPUs (Intel Xeon).", "r²SCAN+rVV10 relaxation (12 atoms, 3×3×3 k-mesh, 5 steps): 58 s on 16 vCPUs (Intel Xeon).", "r²SCAN+rVV10 single point with band energies, 2 runs (12 atoms, 3×3×3 k-mesh): 11 s (bands at 69 k-points) and 11 s (bands at 25 k-points) on 16 vCPUs.", "r²SCAN+rVV10 single point with band energies (12 atoms, 3×3×3 k-mesh, bands at 15 k-points): 36 s on 4 vCPUs (Intel Xeon).", "r²SCAN+rVV10+SOC single point with band energies, 2 runs (12 atoms, 3×3×3 k-mesh): 61 s (bands at 11 k-points) and 13 min (with a search for the band edges over many further k-points) on 16 vCPUs (Intel Xeon).", "Together these used 4.5 vCPU-hours."]}}